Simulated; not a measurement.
{"title": "The binding of Si–F pairs in Al", "host": {"structure": "face-centred cubic", "space_group": "Fm-3m (225)", "sites_in_the_supercell": 108, "its_shortest_side_Å": 12.0}, "method": "Plane-wave PAW DFT in VASP 6.6.1, at 0 K and with no zero-point energy, in one periodic supercell of the ideal crystal. The learned potential PET-MAD proposed starts, and r²SCAN relaxed them. PBEsol and RPBE are single points on those structures, scaled to each one's own volume, and might themselves prefer others. r²SCAN is corrected to a denser k-mesh, on which the other two ran self-consistently. All three share r²SCAN's correction for elastic images. Relaxations were at a fixed lattice, at 420 eV on a 2×2×2 shifted mesh. The pairs' began shaken, and any symmetry that they nearly ended with was then made exact. The guests' values are from final single points at 500 eV, on a 4×4×4 shifted mesh in r²SCAN, with Gaussian smearing of 0.2 eV extrapolated to none. The denser mesh is 6×6×6 shifted, with r²SCAN's density held, so VASP warns of its stress and forces, which aren't used. The potential relaxed 23 placings of the pair, and r²SCAN 6 of those: the nearest few, and the potential's lowest. So a lower form, or a bound one further apart, can have been missed. Sites are compared without the correction for images, with a replaced atom going to the bulk. No run with a guest had spin.", "definitions": "A binding energy is the total energy of the two lone guests' cells, less that of the pair's cell and the perfect one, so it's positive where they attract. It's corrected for each cell's elastic energy with its periodic images, by point dipoles in an anisotropic continuum, from r²SCAN's stresses and stiffness in all three methods. Each guest is on the site that r²SCAN found lowest for it alone, of those listed as tried, and may shift in a pair. Only the lowest place of each sort is given, and another, such as a second kind of void, can lie within 0.03 eV. The host lacks only the atoms that the guests replace. No further vacancy, antisite or third guest takes part, and nothing precipitates, though any of those may lie far lower. Spins are collinear, with no spin–orbit coupling. A relaxation volume is that by which the free crystal would swell, and a moment is that in the atom's own sphere. A guest's neighbours are the host's atoms up to 0.35 Å beyond its nearest. A lone guest's offset of under 0.1 Å from its site may only be left from a shaken start.", "lab_check": "Pairs of two substitutional guests narrowly missed one of our marks against measurements. For five first-neighbour pairs of In in Cu and Ag, measured by perturbed angular correlation (tabulated by Baumvol et al., Phys. Rev. B 22, 5115), r²SCAN's mean error is 0.032 eV, or 29% of their mean binding, where the mark was 30%. But its mean error in their differences is 78% of the mean difference, where the mark was 70%. The sign is right in those five, and in five of six others of In in Ag (measured by Sternik and Królas). The sixth, In–Mn, attracts in the lab, while r²SCAN finds next to no binding. No other host, and no non-metal guest, was checked.", "known_errors": "The cell's size is probably the largest error. Going from 108 to 256 atoms moved r²SCAN's binding energy of the closest pair by 0.004 eV (2%) for Al–Al in Cu and 0.005 (10%) for Cu–Cu in Al, but by 0.08 (48%) for Ti–O in Al, whose greatest fell by 0.06 (60%). So one of under about 0.1 eV may be the cell's, even where the methods agree. Relaxing at the coarser settings can leave 0.02 eV, which is 20% of a weak binding of 0.1 eV. In five cases, denser meshes moved r²SCAN's by up to 0.024 eV (at most 14% of a case's largest), and the other two methods', with the shared correction, by up to 0.04 (at most 42%). In two, a higher cutoff with harder datasets moved them by up to 0.008 eV (5%). Those tests moved a lone guest's relaxation volume by up to 1.3 Å³ (20%). A harder search with the same potential, from another seed, found no lower pair in 6 of 6 cases. All these tests were in Al or Cu, but for one of the self-consistent mesh in Mo. Halving the smearing moves a binding energy by 0.005 eV on average (5% of a weak one), and by up to 0.025. No second code has repeated these values.", "host's_volume_per_atom_Å³": {"r²SCAN": 15.85, "PBEsol": 16.19, "RPBE": 16.76}, "lone_guests_in_r²SCAN": {"Si": {"site": "in place of Al", "neighbours_Å": "12 Al at 2.80", "off_its_site_Å": 0.0, "Bader_charge": -1.66, "relaxation_volume_Å³": -2.0, "principal_elastic_dipoles_eV": [-1.2, -1.2, -1.2]}, "F": {"site": "off-centre in a vacancy of Al", "other_sites_tried_eV_above_it": {"between the sites": 0.28}, "neighbours_Å": "3 Al at 1.95", "off_its_site_Å": 1.54, "Bader_charge": -1.05, "relaxation_volume_Å³": 2.5, "principal_elastic_dipoles_eV": [-1.5, 3.0, 3.0]}}, "pairs": [{"distance_Å": 2.59, "binding_energy_eV": {"r²SCAN": -0.077, "PBEsol": -0.099, "RPBE": -0.049}, "of_which_the_corrections_eV": {"for_images": 0.0, "r²SCAN's_to_the_densest_mesh": -0.01}, "r²SCAN": {"their_sites'_distance_Å": 2.82, "shared_neighbours": 0, "host's_largest_move_Å": 0.12, "Si": {"neighbours_Å": "2 Al at 2.57, 1 Al at 2.59, 2 Al at 2.77, 4 Al at 2.82", "off_its_site_Å": 0.45, "Bader_charge": -1.93}, "F": {"neighbours_Å": "2 Al at 1.85", "off_its_site_Å": 1.42, "Bader_charge": -1.0}}}, {"distance_Å": 3.23, "binding_energy_eV": {"r²SCAN": 0.112, "PBEsol": 0.072, "RPBE": 0.076}, "of_which_the_corrections_eV": {"for_images": -0.001, "r²SCAN's_to_the_densest_mesh": -0.007}, "r²SCAN": {"their_sites'_distance_Å": 2.82, "shared_neighbours": 1, "host's_largest_move_Å": 0.17, "Si": {"neighbours_Å": "2 Al at 2.75, 1 Al at 2.77, 3 Al at 2.78, 1 Al at 2.80, 1 Al at 2.82, 2 Al at 2.85, 1 Al at 2.88", "off_its_site_Å": 0.06, "Bader_charge": -1.64}, "F": {"neighbours_Å": "1 Al at 1.93, 1 Al at 1.96, 1 Al at 1.97", "off_its_site_Å": 1.52, "Bader_charge": -1.04}}}, {"distance_Å": 3.27, "binding_energy_eV": {"r²SCAN": 0.005, "PBEsol": 0.001, "RPBE": 0.003}, "of_which_the_corrections_eV": {"for_images": 0.0, "r²SCAN's_to_the_densest_mesh": -0.003}, "r²SCAN": {"their_sites'_distance_Å": 3.99, "shared_neighbours": 2, "host's_largest_move_Å": 0.18, "Si": {"neighbours_Å": "1 Al at 2.75, 4 Al at 2.79, 4 Al at 2.83, 1 Al at 2.84, 2 Al at 2.85", "off_its_site_Å": 0.03, "Bader_charge": -1.63}, "F": {"neighbours_Å": "2 Al at 1.93, 1 Al at 1.97", "off_its_site_Å": 1.56, "Bader_charge": -1.04}}}, {"distance_Å": 3.34, "binding_energy_eV": {"r²SCAN": 0.005, "PBEsol": -0.003, "RPBE": -0.001}, "of_which_the_corrections_eV": {"for_images": 0.0, "r²SCAN's_to_the_densest_mesh": -0.003}, "r²SCAN": {"their_sites'_distance_Å": 4.88, "shared_neighbours": 2, "host's_largest_move_Å": 0.17, "Si": {"neighbours_Å": "1 Al at 2.74, 2 Al at 2.78, 2 Al at 2.80, 2 Al at 2.81, 2 Al at 2.84, 1 Al at 2.86, 2 Al at 2.87", "off_its_site_Å": 0.1, "Bader_charge": -1.65}, "F": {"neighbours_Å": "2 Al at 1.94, 1 Al at 1.96", "off_its_site_Å": 1.58, "Bader_charge": -1.04}}}, {"distance_Å": 4.11, "binding_energy_eV": {"r²SCAN": 0.072, "PBEsol": 0.045, "RPBE": 0.049}, "of_which_the_corrections_eV": {"for_images": 0.0, "r²SCAN's_to_the_densest_mesh": -0.005}, "r²SCAN": {"their_sites'_distance_Å": 2.82, "shared_neighbours": 0, "host's_largest_move_Å": 0.17, "Si": {"neighbours_Å": "2 Al at 2.74, 2 Al at 2.76, 4 Al at 2.82, 1 Al at 2.83, 2 Al at 2.84", "off_its_site_Å": 0.06, "Bader_charge": -1.6}, "F": {"neighbours_Å": "3 Al at 1.95", "off_its_site_Å": 1.53, "Bader_charge": -1.05}}}, {"distance_Å": 4.48, "binding_energy_eV": {"r²SCAN": 0.017, "PBEsol": 0.021, "RPBE": 0.022}, "of_which_the_corrections_eV": {"for_images": 0.0, "r²SCAN's_to_the_densest_mesh": 0.006}, "r²SCAN": {"their_sites'_distance_Å": 4.88, "shared_neighbours": 1, "host's_largest_move_Å": 0.21, "Si": {"neighbours_Å": "1 Al at 2.72, 1 Al at 2.73, 2 Al at 2.75, 1 Al at 2.78, 2 Al at 2.79, 1 Al at 2.82, 1 Al at 2.83, 1 Al at 2.85, 1 Al at 2.88, 1 Al at 2.89", "off_its_site_Å": 0.1, "Bader_charge": -1.71}, "F": {"neighbours_Å": "1 Al at 1.93, 1 Al at 1.94, 1 Al at 1.98", "off_its_site_Å": 1.56, "Bader_charge": -1.05}}}], "greatest_binding_energy_of_these_eV": {"r²SCAN": 0.112, "PBEsol": 0.072, "RPBE": 0.076}, "the_methods'_agreement": {"the_closest_form": "repels in r²SCAN, PBEsol and RPBE", "each_method's_lowest_form": "attracts in r²SCAN, PBEsol and RPBE", "methods_that_prefer_another_form_than_r²SCAN's_by_over_0.02_eV": "none"}, "pairing_constant": {"about": "The number of pairs over the product of the lone guests' numbers, all three counted per host atom, in a dilute solution at equilibrium. It's summed over the listed forms that bind, each by its number of orientations, and has no vibrational or magnetic entropy, so it's good only to an order of magnitude at best. It's less sure where a lone guest rattles on its site, as F does in Cu, whose 24 orientations could as well count as one. The guests may not move fast enough to reach it.", "log10_at_100_°C": {"r²SCAN": 2.4, "PBEsol": 1.9, "RPBE": 2.0}, "log10_at_400_°C": {"r²SCAN": 1.8, "PBEsol": 1.6, "RPBE": 1.6}}, "atoms_near_r²SCAN's_lowest_pair_Å": "Si 0.00 0.00 0.00; F 2.91 1.10 0.86; Al 1.90 -0.07 2.01; Al 4.11 -0.07 -0.14; Al 4.11 2.13 2.05; Al 0.10 1.96 -1.93; Al -1.92 -1.97 -0.01; Al -1.94 1.99 -0.01; Al -1.95 0.00 1.98; Al -1.93 0.00 -2.00; Al 0.02 2.00 1.97; Al 0.06 -1.99 -2.00; Al 0.02 -2.03 2.00; Al 2.03 -2.00 -0.02; Al 2.05 -0.01 -2.02; Al 4.05 1.99 -2.03; Al 2.05 4.02 1.98; Al 4.05 4.02 -0.01; Al 2.04 2.00 3.97; Al 6.04 2.00 -0.02", "doubts": ["Some of these results are doubtful; see the notes after them."], "notes_on_the_results": {"doubts": ["Alone, F is in effect an interstitial bound to a vacancy, so part of a binding may be to the vacancy."]}, "run_times": ["a reference's energy against its size, by r²SCAN in VASP (1 atoms): 53 s on 32 vCPUs (AMD EPYC).", "a reference's energy against its size, by PBEsol in VASP (1 atoms): 31 s on 32 vCPUs (AMD EPYC).", "a reference's energy against its size, by RPBE in VASP (1 atoms): 35 s on 32 vCPUs (AMD EPYC).", "a relaxation by r²SCAN at the quick settings, in VASP, 13 runs (108 to 109 atoms): 159 to 648 s each on 32 vCPUs (AMD EPYC, Intel Xeon).", "the strained host, for its stiffness, by r²SCAN in VASP, 6 runs (1 atoms): 191 to 357 s each on 32 vCPUs (AMD EPYC).", "tests of the perfect cell for a distortion and a moment, by r²SCAN in VASP (108 atoms): 1,274 s on 32 vCPUs (AMD EPYC).", "a single point by r²SCAN at the final settings, and on a denser mesh with its density held, in VASP, 10 runs (108 to 109 atoms): 748 to 8,398 s each on 32 vCPUs (AMD EPYC, Intel Xeon).", "a search with the learned potential PET-MAD, 6 runs: 37 to 171 s each on 8 vCPUs (AMD EPYC, Intel Xeon).", "a single point by PBEsol at the final settings, in VASP, 9 runs (108 atoms): 220 to 4,653 s each on 32 vCPUs (AMD EPYC, Intel Xeon).", "a single point by RPBE at the final settings, in VASP, 9 runs (108 atoms): 363 to 5,149 s each on 32 vCPUs (AMD EPYC, Intel Xeon)."]}